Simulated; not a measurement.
{"formula": "CaMnMo2O8", "space_group": "I-4m2", "property": "magnetic ordering temperature, exchange couplings and magnons", "method": {"name": "r²SCAN+U (U = 1.7 eV on Mn and 2.7 eV on Mo) fit to collinear orders' energies, with a classical Monte Carlo", "program": "The DFT code and UppASD 6.0.2", "known_error": "On oxides and fluorides with a U it was mostly too low, and came within a quarter of the measured ordering temperature for 7 of 9 in our first test but only 1 of 11 in a second, where it gave 0.1 to 2 times the measured one, and it was far too high for a ferromagnetic iodide."}, "notes": ["The couplings are from the energies of collinear orders, with the relaxed crystal held. 6 runs were made, in cells of up to 24 atoms. The k-meshes have 30 to 36 points.", "They are fitted to E = −Σ J e·e over pairs of unit vectors, so a positive J favours parallel spins. There are 3 couplings, out to 7.2 Å, which take in those of longer bonds. They have as many terms as there are energies, so nothing tests the fit.", "The magnons are from linear spin-wave theory without anisotropy.", "The Curie–Weiss temperature is much rougher than an ordering temperature, and can have the wrong sign where couplings compete.", "A coupling's neighbours are the number of such pairs that an atom of its first site has, on average.", "With the same couplings, quantum spins S would have mean-field and Curie–Weiss temperatures (S + 1)/S times as large as these classical ones.", "With a U the couplings and magnons may still be too strong. Classical spins order too low, which can hide that in the temperature.", "The remaining notes are on the crystal's structure and ground state.", "In our tests on oxides of divalent Mn or Ni, the gap in r²SCAN with a U was mostly too narrow, by up to 1.8 eV.", "r²SCAN+U can choose the wrong magnetic order, or give one to a crystal that really has none."], "structure": {"cell": {"a": 7.15, "c": 6.593}, "sites": [["Ca", "2a", 0, 0, 0], ["Mn", "2c", 0, 0.5, 0.25], ["Mo", "2b", 0, 0, 0.5], ["Mo", "2d", 0, 0.5, 0.75], ["O", "8i", 0.1978, 0, 0.6625], ["O", "8i", 0.3074, 0, 0.0839]], "relaxed_in": "r²SCAN+U (U = 1.7 eV on Mn and 2.7 eV on Mo)", "starting_structure": "a calculated one from the Alexandria database"}, "values": {"neel_temperature_K": 4.0, "mean_field_temperature_K": 5.3, "curie_weiss_temperature_K": -6.2, "model_keeps_the_order": true, "magnon_bandwidth_meV": 0.58, "fastest_magnon_speed_km_per_s": 0.3, "mean_spins_with_what_they_induce_μB": {"Mn": 5.0}, "chief_couplings": [{"pair": "Mn–Mn", "distance_Å": 6.04, "neighbours": 8, "spins": "opposed", "J_meV": -0.19}, {"pair": "Mn–Mn", "distance_Å": 6.59, "neighbours": 2, "spins": "parallel", "J_meV": -0.01}, {"pair": "Mn–Mn", "distance_Å": 7.15, "neighbours": 4, "spins": "parallel", "J_meV": -0.03}]}, "ground_state": {"method": "r²SCAN+U", "program": "dft", "energy_above_hull_meV_per_atom": 82, "magnetic_order": "antiferromagnetic"}, "notes_on_the_results": {"notes": ["All of one atom's couplings add up to: Mn +1.36 meV. In such a sum each counts as positive where it favours this order. In the model, parallel spins lie 1.5 meV per spin above this order, with the structure held.", "In the model this order is stable against every small turn, so no spiral, canting or other order lies lower."]}, "run_times": {"this_property": ["r²SCAN+U single point, 6 runs (24 atoms, spin-polarised): from 25 s (36 k-points) to 35 s (30 k-points) on 4 vCPUs (AMD EPYC), summing to 2.9 min.", "UppASD, classical Heisenberg Monte Carlo temperature scan with the model's ground state and spin waves (2 spins and 14 couplings per cell, supercells of some thousands of spins): 22 s on 16 vCPUs (AMD EPYC).", "Together these used 17 vCPU-minutes."]}}